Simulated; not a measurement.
{"formula": "LaYAl2", "space_group": "Fm-3m", "property": "orbital make-up of the electronic states", "method": {"name": "r²SCAN, with Löwdin's projections of the states", "program": "our DFT code", "known_error": "In our tests on 61 crystals, our DFT code and VASP agreed within 0.05 eV on a centre and 1 point on a share nine times in ten, but another choice of orbitals often changes a share by 10 to 60% of itself, and typically moves a centre by 0.1 eV, or by 0.3 for an early metal's d and 0.7 for a metal's p."}, "notes": ["Our DFT code projects the states on free atoms' orbitals, made orthogonal by Löwdin's method, and our own script averages over energy, so counts and shares are approximate.", "A shell's centre is the mean energy of the middle 80% of its filled states, over all its element's atoms, and its marks are the means around their 10% and 90% points. Its count includes its share of the bonds, so a formally empty shell has one too.", "Energies are from the Fermi level, and states are counted down to −12 eV, or −17 for La 5d, Y 4d and Al 3p. A shell may have gaps between its marks, so its centre is a mean and needn't be a level. Weight in a distant band can pull a mark far out, and the centre too.", "Densities of states are of both spins, and are converged to about 5%, except beside narrow peaks and in dips. Those at the Fermi level are averaged over about 0.1 eV, so beside a steep edge they take in its tail.", "The rest of the states lies in shells that aren't named, such as most elements' outer s, or in no orbital, as between the atoms. Most metals' empty p shells aren't projected on, so their neighbours' counts and shares take in part of that weight.", "The d shells of La and Y are wide enough to take in part of the neighbours' states, so their weight in the filled states and at the Fermi level can be too high.", "The f shell of La is empty in the free atom, so its count is mixed in from other states, and its weight in the filled states and at the Fermi level depends much on the projection."], "structure": {"cell": {"a": 7.415}, "sites": [["La", "4a", 0, 0, 0], ["Y", "4b", 0.5, 0.5, 0.5], ["Al", "8c", 0.25, 0.25, 0.25]], "relaxed_in": "r²SCAN", "starting_structure": "a calculated one from the Alexandria database"}, "values": {"filled_shells": {"La 5d": {"electrons_per_atom": 2.5, "centre_eV": -2.19, "lower_mark_eV": -5.0, "upper_mark_eV": -0.5}, "La 4f": {"electrons_per_atom": 0.2, "centre_eV": -1.1, "lower_mark_eV": -2.9, "upper_mark_eV": -0.2}, "Y 4d": {"electrons_per_atom": 2.0, "centre_eV": -1.92, "lower_mark_eV": -5.0, "upper_mark_eV": -0.4}, "Al 3p": {"electrons_per_atom": 2.0, "centre_eV": -1.85, "lower_mark_eV": -4.2, "upper_mark_eV": -0.7}}, "states_at_the_fermi_level_per_eV_per_atom": 0.35, "mean_states_per_eV_per_atom_in_ranges_from_the_fermi_level": {"−1.5 to 0 eV": 0.64, "−0.3 to 0 eV": 0.34, "0 to 0.3 eV": 0.31, "0 to 1.5 eV": 0.98}, "shares_at_the_fermi_level_percent": {"Y 4d": 30, "La 5d": 25, "Al 3p": 24, "La 4f": 6, "the rest": 15}, "states_at_the_fermi_level_per_eV_per_atom_of_its_element": {"La 5d": 0.35, "La 4f": 0.08, "Y 4d": 0.42, "Al 3p": 0.16}}, "ground_state": {"method": "r²SCAN", "program": "our DFT code", "energy_above_hull_meV_per_atom": 68, "magnetic_order": "none"}, "notes_on_the_results": {"notes": ["Within 1.5 eV of the Fermi level the density of states, per eV and atom and averaged over about 0.1 eV, is highest (2.20) at +1.00 eV. It stays above half of that from +0.68 to +1.23 eV. Within 1.5 eV of the Fermi level it is lowest (0.30) at +0.20 eV."]}, "run_times": {"this_property": ["Our DFT code, r²SCAN single point with density of states (4 atoms, 8×8×8 k-mesh, 15×15×15 k-mesh for the density of states): 15 s on 4 vCPUs (Intel Xeon)."]}}